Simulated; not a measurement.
{"material": "P4/nmm InBi(001) on Fdd2 TiP₂S₆(110)", "family": "metals on semiconductors and insulators", "design": {"substrate": "TiP2S6", "film": "InBi", "fit": 1}, "method": "One abrupt interface between two stoichiometric slabs in vacuum, at 0 K, with the film strained to the substrate. Indices are on the axes of each space group's standard setting. Each crystal was relaxed beforehand in r²SCAN+rVV10 in VASP. The learned potential PET-MAD ranked its faces and endings, and with D3 chose the arrangement, and but for magnetic metals and some other magnets set the film's thinning and inner displacements and each slab's far face, which DFT holds as they are. r²SCAN+rVV10 in our DFT code (PAW, 480 eV, dipole correction) relaxed up to 6 Å on each side of the interface, and the same atoms of each slab alone, for up to three pairs of endings. The values are those of the pair with the highest work of separation less the cost of its two cuts, which is the potential's less what the bare slabs gain in DFT. Band edges are those of the unstrained bulk crystals in HSE06, plus any spin–orbit shift from r²SCAN in VASP, lined up by the atoms' potentials in each slab's middle, and followed to the interface along any field there.", "check_against_measurements": {"summary": "The barriers were compared with published measurements on 249 pairs, whatever face was measured and with a pair's two barriers related by its measured gap, and were 0.45 eV off for electrons and 0.53 for holes (root mean square), with the largest misses on wide gaps. Their differences between two substrates under one metal beat predicting none, though for electrons only narrowly without the gaps of over 5 eV, but those between two metals on one substrate didn't: they were 0.44 eV off against 0.38, though 70% of those measured at 0.2 eV or more had the right sign. The works were compared with those of 62 pairs, mostly from liquid drops on ceramics or glass and then raised by 28% (the median by which the solid metals' calculated surface energies exceed their liquids' measured surface tensions), and were 0.76 J/m² too high on average, most of all on nitrides, SiC and diamond, and their differences were worse than predicting none (1.04 against 0.54 J/m²). The dipole is unchecked. Where two metals' barriers were calculated to differ by 0.65 eV or more, the measured difference was typically a third of that, so a ranking of metals is the calculation's, and may not hold in real contacts. The 25 electron barriers that were calculated at 0.6 eV or less, with 1.5 eV or more for holes, were 0.5 eV too low on average. About a fifth of the library was added after this comparison: most of its magnets, ordered alloys and semimetals, every crystal of over 24 atoms, and those with Pr, Nd or a noble gas. Eleven electron barriers with those metals, seven of them Cr's, were then 0.77 eV off, or 0.43 without Cr on BN, which was 2.2 eV too low. Three more were stopped unfinished.", "properties": {"electron barrier": {"bar": "missed, with an error in a change of substrate of 0.63 eV, against a bar of 0.40 and 1.31 for predicting no change", "least_change_taken_as_resolved": "0.65 eV"}, "hole barrier": {"bar": "missed, with an error in a change of substrate of 0.80 eV, against a bar of 0.40 and 1.71 for predicting no change", "least_change_taken_as_resolved": "0.8 eV"}}, "failed": {"a barrier's change between two metals on one substrate": "an error of 0.44 eV, against a bar of 0.40 and 0.38 for predicting no change", "work of separation": "an error in a change of 1.04 J/m², against a bar of 0.45 and 0.54 for predicting no change"}}, "known_limit": "Against measurements of liquid metals on crystals with a gap, this method's works of separation did worse than predicting no change. They are those of ideal, clean faces, and can be many times the measured ones, above all on diamond, SiC and nitrides. Our DFT code often warns that a k-mesh, which is shifted off Γ, lacks the crystal's symmetry. For 107 bulk crystals with that warning, the HSE06 gaps were within 0.1 eV of VASP's. Its effect on the slabs is untested.", "warnings": ["Nothing tests how far the two crystals would react in time, or whether this interface could be grown. Other faces, endings or oxygen contents can give very different values."], "caution": "Some of these results are doubtful; see the notes after them.", "substrate": {"formula": "TiP2S6", "space_group": "Fdd2", "lattice_lengths_A": [7.633, 11.07, 21.064], "face": "(110)", "cells_in_the_ending": 1, "outer_planes_before_relaxing": "S₂, S₄ at 0.4 Å, P at 0.8 Å, P at 1.6 Å (the cut goes through a plane of PS₆, and leaves it partly filled, with S₂)", "on_the_relaxed_bare_face": "each element's outermost atom lies at a depth of 0.0 Å for S, 0.6 Å for P and 1.7 Å for Ti", "hse06_gap_eV": 2.33, "r2scan_rvv10_gap_without_spin_orbit_coupling_eV": 1.57, "spin_orbit_coupling_included": false, "bare_ionisation_energy_eV": 7.2, "bare_electron_affinity_eV": 4.87}, "film": {"formula": "InBi", "space_group": "P4/nmm", "lattice_lengths_A": [4.867, 4.867, 5.165], "face": "(001)", "cells_in_the_ending": 1, "outer_planes_before_relaxing": "Bi, In₂ at 1.9 Å", "on_the_relaxed_bare_face": "each element's outermost atom lies at a depth of 0.0 Å for Bi and 1.8 Å for In", "note": "The lattice lengths are the unstrained crystal's, and the bare levels the strained film's.", "bare_work_function_eV": 4.48}, "fit": "6 cells of InBi(001) on 1 of TiP₂S₆(110), with [110] along [1-10], in 141.6 Å² and 180 atoms; the film is strained by +2.0% and −2.3% in the plane and +0.6% along its normal", "values": {"electron_barrier_eV": 0.57, "hole_barrier_eV": 1.75, "work_of_separation_J_per_m2": 0.2, "shortest_distance_across_A": 3.2, "interface_dipole_eV": -0.96}, "standard_errors": {}, "definitions": {"electron_barrier_eV": "The substrate's conduction edge less the Fermi level.", "hole_barrier_eV": "The Fermi level less the substrate's valence edge.", "work_of_separation_J_per_m2": "The energy to part the interface into two relaxed slabs, with the film still strained.", "shortest_distance_across_A": "The shortest distance between an atom of the substrate and one of the film.", "interface_dipole_eV": "How far joining raises the film's levels against the substrate's, from where a common vacuum level puts them."}, "search": ["the learned potential PET-MAD, with D3's dispersion, relaxed 32 placings, and has a work of separation of 0.26 J/m² for this one", "TiP₂S₆ ends, before relaxing and in one cell of its face, in S₂, S₄ at 0.4 Å, P at 0.8 Å, P at 1.6 Å (the cut goes through a plane of PS₆, and leaves it partly filled, with S₂)", "InBi ends, before relaxing and in one cell of its face, in Bi, In₂ at 1.9 Å"], "other_endings": [], "bonding": "shortest distance across 3.20 Å (Bi–S, the film's atom first); contacts within 1.17 times their covalent radii and 0.7 Å of both atoms' shortest: none", "structure": {"cell_A": [[6.723, 0.0, 0.0], [0.0, 21.064, 0.0], [0.0, 0.0, 50.4]], "symbols": "S S S S S S P P Ti Ti P P S S S S S S S S S S S S P P Ti Ti P P S S S S S S S S S S S S P P Ti Ti P P S S S S S S S S S S S S P P Ti Ti P P S S S S S S S S S S S S P P Ti Ti P P S S S S S S S S S S S S P P Ti Ti P P S S S S S S Bi In In Bi Bi In In Bi Bi In In Bi Bi In In Bi Bi In In Bi Bi In In Bi Bi In In Bi Bi In In Bi Bi In In Bi Bi In In Bi Bi In In Bi Bi In In Bi Bi In In Bi Bi In In Bi Bi In In Bi Bi In In Bi Bi In In Bi Bi In In Bi", "substrate_atoms": 108, "positions_from_the_learned_potential_A": [[5.02, 15.74, 7.53], [4.81, 12.39, 7.77], [1.91, 14.22, 7.78], [1.94, 10.34, 8.2], [4.95, 8.81, 8.26], [1.49, 6.89, 8.2], [3.81, 14.36, 8.11], [1.53, 8.69, 9.24], [4.11, 10.92, 9.25], [1.37, 6.15, 10.39], [6.11, 8.8, 9.88], [4.07, 14.11, 10.33], [3.35, 4.99, 10.97], [5.97, 7.07, 10.99], [2.46, 8.29, 10.99], [5.83, 10.48, 10.92], [6.04, 14.18, 10.9], [2.82, 1.65, 10.93], [3.13, 12.36, 10.87], [0.27, 4.04, 10.76], [0.05, 20.79, 11.07], [3.13, 19.42, 11.21], [6.52, 17.45, 11.22], [3.19, 15.63, 11.34], [2.09, 3.45, 11.43], [6.37, 19.18, 12.23], [1.94, 21.04, 12.58], [5.27, 15.76, 12.5], [4.25, 19.19, 12.87], [2.03, 3.41, 13.66], [0.65, 15.52, 13.84], [4.09, 17.45, 13.87], [0.74, 19.42, 13.93], [3.87, 20.79, 14.04], [3.99, 3.62, 14.09], [0.57, 12.19, 14.1], [1.15, 1.65, 14.16], [4.45, 14.15, 14.17], [4.57, 10.26, 14.22], [0.98, 8.89, 14.33], [4.35, 6.92, 14.39], [1.07, 4.99, 14.43], [6.41, 13.94, 14.6], [4.2, 8.67, 15.4], [6.5, 10.53, 15.7], [3.14, 5.26, 15.7], [2.08, 8.67, 16.01], [6.59, 13.94, 16.8], [5.21, 4.99, 16.98], [1.93, 6.92, 17.01], [5.3, 8.89, 17.07], [1.7, 10.26, 17.18], [1.83, 14.15, 17.23], [5.13, 1.65, 17.25], [5.71, 12.19, 17.3], [2.28, 3.62, 17.31], [2.41, 20.79, 17.36], [5.53, 19.42, 17.47], [2.18, 17.45, 17.53], [5.63, 15.52, 17.57], [4.24, 3.41, 17.75], [2.03, 19.21, 18.54], [4.33, 21.06, 18.84], [0.97, 15.79, 18.84], [6.64, 19.21, 19.15], [4.42, 3.41, 19.94], [3.04, 15.52, 20.12], [6.48, 17.45, 20.15], [3.13, 19.42, 20.21], [6.26, 20.79, 20.32], [6.38, 3.62, 20.38], [2.96, 12.19, 20.39], [3.54, 1.65, 20.44], [0.12, 14.15, 20.45], [0.24, 10.26, 20.51], [3.37, 8.89, 20.62], [0.02, 6.92, 20.67], [3.46, 4.99, 20.71], [2.08, 13.94, 20.89], [6.57, 8.67, 21.68], [2.17, 10.51, 21.97], [5.54, 5.26, 21.98], [4.46, 8.65, 22.31], [1.99, 13.98, 23.12], [0.9, 5.14, 23.25], [4.31, 6.9, 23.32], [0.96, 8.89, 23.35], [4.04, 10.23, 23.51], [3.8, 14.6, 23.82], [1.1, 1.83, 23.55], [1.29, 12.18, 23.65], [4.81, 3.55, 23.57], [5.12, 20.96, 23.49], [1.66, 19.04, 23.47], [4.85, 17.57, 23.38], [0.72, 15.53, 23.54], [0.04, 3.52, 24.07], [4.81, 19.27, 24.52], [0.24, 0.17, 25.01], [2.7, 16.71, 24.01], [2.71, 19.26, 25.18], [0.2, 3.57, 26.28], [2.61, 17.47, 26.22], [5.96, 19.27, 26.17], [2.36, 20.95, 26.21], [2.1, 3.75, 26.79], [6.17, 1.59, 26.59], [5.59, 4.86, 26.98], [1.06, 16.55, 42.87], [6.1, 18.28, 41.08], [2.76, 18.28, 41.08], [1.07, 20.02, 39.19], [1.07, 16.53, 37.84], [6.11, 18.28, 35.94], [2.75, 18.28, 35.94], [1.07, 20.04, 34.04], [1.12, 16.43, 32.74], [6.12, 18.26, 30.91], [2.74, 18.3, 30.87], [1.02, 20.06, 29.12], [1.06, 2.5, 42.87], [6.1, 4.24, 41.08], [2.76, 4.24, 41.08], [1.07, 5.98, 39.19], [1.07, 2.49, 37.84], [6.11, 4.24, 35.94], [2.75, 4.24, 35.94], [1.07, 5.99, 34.04], [1.06, 2.5, 32.83], [6.12, 4.24, 30.88], [2.73, 4.32, 30.91], [1.03, 5.93, 28.92], [4.43, 20.06, 42.87], [2.74, 0.73, 41.08], [6.12, 0.73, 41.08], [4.44, 2.47, 39.19], [4.43, 20.04, 37.84], [2.75, 0.73, 35.94], [6.11, 0.73, 35.94], [4.43, 2.48, 34.04], [4.41, 19.97, 32.83], [2.73, 0.73, 30.91], [6.06, 0.75, 30.91], [4.36, 2.53, 29.09], [1.06, 9.53, 42.87], [6.1, 11.26, 41.08], [2.76, 11.26, 41.08], [1.07, 13.0, 39.19], [1.07, 9.51, 37.84], [6.11, 11.26, 35.94], [2.75, 11.26, 35.94], [1.07, 13.01, 34.04], [1.08, 9.53, 32.68], [6.12, 11.24, 30.73], [2.74, 11.25, 30.74], [1.07, 13.04, 28.96], [4.43, 6.02, 42.87], [2.74, 7.75, 41.08], [6.12, 7.75, 41.08], [4.44, 9.49, 39.19], [4.43, 6.0, 37.84], [2.75, 7.75, 35.94], [6.11, 7.75, 35.94], [4.43, 9.5, 34.04], [4.51, 6.06, 32.8], [2.75, 7.7, 30.76], [6.12, 7.75, 30.74], [4.41, 9.51, 28.95], [4.43, 13.04, 42.87], [2.74, 14.77, 41.08], [6.12, 14.77, 41.08], [4.44, 16.51, 39.19], [4.43, 13.02, 37.84], [2.75, 14.77, 35.94], [6.11, 14.77, 35.94], [4.43, 16.53, 34.04], [4.45, 12.96, 32.66], [2.78, 14.76, 30.76], [6.11, 14.78, 30.78], [4.44, 16.59, 29.03]], "relaxed_positions_A": [[5.02, 15.74, 7.53], [4.81, 12.39, 7.77], [1.91, 14.22, 7.78], [1.94, 10.34, 8.2], [4.95, 8.81, 8.26], [1.49, 6.89, 8.2], [3.81, 14.36, 8.11], [1.53, 8.69, 9.24], [4.11, 10.92, 9.25], [1.37, 6.15, 10.39], [6.11, 8.8, 9.88], [4.07, 14.11, 10.33], [3.35, 4.99, 10.97], [5.97, 7.07, 10.99], [2.46, 8.29, 10.99], [5.83, 10.48, 10.92], [6.04, 14.18, 10.9], [2.82, 1.65, 10.93], [3.13, 12.36, 10.87], [0.27, 4.04, 10.76], [0.05, 20.79, 11.07], [3.13, 19.42, 11.21], [6.52, 17.45, 11.22], [3.19, 15.63, 11.34], [2.09, 3.45, 11.43], [6.37, 19.18, 12.23], [1.94, 21.04, 12.58], [5.27, 15.76, 12.5], [4.25, 19.19, 12.87], [2.03, 3.41, 13.66], [0.65, 15.52, 13.84], [4.09, 17.45, 13.87], [0.74, 19.42, 13.93], [3.87, 20.79, 14.04], [3.99, 3.62, 14.09], [0.57, 12.19, 14.1], [1.15, 1.65, 14.16], [4.45, 14.15, 14.17], [4.57, 10.26, 14.22], [0.98, 8.89, 14.33], [4.35, 6.92, 14.39], [1.07, 4.99, 14.43], [6.41, 13.94, 14.6], [4.2, 8.67, 15.4], [6.5, 10.53, 15.7], [3.14, 5.26, 15.7], [2.08, 8.67, 16.01], [6.59, 13.94, 16.8], [5.21, 4.99, 16.98], [1.93, 6.92, 17.01], [5.3, 8.89, 17.07], [1.7, 10.26, 17.18], [1.83, 14.15, 17.23], [5.13, 1.65, 17.25], [5.71, 12.19, 17.3], [2.28, 3.62, 17.31], [2.41, 20.79, 17.36], [5.53, 19.42, 17.47], [2.18, 17.45, 17.53], [5.63, 15.52, 17.57], [4.24, 3.41, 17.75], [2.03, 19.21, 18.54], [4.33, 21.06, 18.84], [0.97, 15.79, 18.84], [6.64, 19.21, 19.15], [4.42, 3.41, 19.94], [3.04, 15.52, 20.12], [6.48, 17.45, 20.15], [3.13, 19.42, 20.21], [6.26, 20.79, 20.32], [6.38, 3.62, 20.38], [2.96, 12.19, 20.39], [3.54, 1.65, 20.44], [0.12, 14.15, 20.45], [0.24, 10.26, 20.51], [3.37, 8.89, 20.62], [0.02, 6.92, 20.67], [3.46, 4.99, 20.71], [2.08, 13.94, 20.89], [6.57, 8.67, 21.68], [2.17, 10.51, 21.97], [5.54, 5.24, 22.0], [4.46, 8.66, 22.31], [2.03, 14.0, 23.12], [0.91, 5.12, 23.23], [4.31, 6.9, 23.31], [0.97, 8.89, 23.35], [4.06, 10.24, 23.49], [3.83, 14.61, 23.82], [1.06, 1.81, 23.52], [1.32, 12.18, 23.62], [4.79, 3.58, 23.6], [5.12, 20.95, 23.48], [1.66, 19.01, 23.48], [4.87, 17.56, 23.39], [0.73, 15.52, 23.54], [0.05, 3.51, 24.08], [4.8, 19.27, 24.52], [0.21, 0.19, 25.05], [2.7, 16.75, 24.03], [2.71, 19.26, 25.2], [0.24, 3.61, 26.29], [2.59, 17.49, 26.26], [5.95, 19.28, 26.18], [2.36, 20.99, 26.18], [2.15, 3.73, 26.72], [6.16, 1.63, 26.6], [5.63, 4.9, 26.95], [1.07, 16.55, 42.99], [6.1, 18.29, 41.2], [2.77, 18.28, 41.2], [1.08, 20.02, 39.31], [1.08, 16.53, 37.96], [6.12, 18.28, 36.07], [2.76, 18.28, 36.06], [1.08, 20.04, 34.17], [1.11, 16.44, 32.81], [6.11, 18.24, 30.99], [2.77, 18.24, 30.91], [1.02, 20.01, 29.17], [1.07, 2.51, 42.99], [6.1, 4.24, 41.2], [2.77, 4.24, 41.2], [1.08, 5.98, 39.31], [1.08, 2.49, 37.96], [6.12, 4.24, 36.07], [2.76, 4.24, 36.06], [1.08, 5.99, 34.17], [1.06, 2.5, 32.86], [6.12, 4.27, 30.91], [2.72, 4.32, 30.98], [1.08, 6.0, 29.02], [4.43, 20.06, 42.99], [2.74, 0.73, 41.2], [6.13, 0.73, 41.2], [4.44, 2.47, 39.31], [4.44, 20.04, 37.96], [2.75, 0.73, 36.07], [6.12, 0.73, 36.06], [4.44, 2.48, 34.17], [4.41, 20.0, 32.86], [2.71, 0.7, 30.97], [6.06, 0.75, 30.95], [4.33, 2.53, 29.15], [1.07, 9.53, 42.99], [6.1, 11.26, 41.2], [2.77, 11.26, 41.2], [1.08, 13.0, 39.31], [1.08, 9.51, 37.96], [6.12, 11.26, 36.07], [2.76, 11.26, 36.06], [1.08, 13.02, 34.17], [1.08, 9.54, 32.77], [6.14, 11.25, 30.79], [2.76, 11.25, 30.79], [1.09, 13.03, 28.97], [4.43, 6.02, 42.99], [2.74, 7.75, 41.2], [6.13, 7.75, 41.2], [4.44, 9.49, 39.31], [4.44, 6.0, 37.96], [2.75, 7.75, 36.07], [6.12, 7.75, 36.06], [4.44, 9.51, 34.17], [4.5, 6.05, 32.86], [2.79, 7.76, 30.88], [6.13, 7.77, 30.85], [4.44, 9.49, 28.99], [4.43, 13.04, 42.99], [2.74, 14.78, 41.2], [6.13, 14.77, 41.2], [4.44, 16.51, 39.31], [4.44, 13.02, 37.96], [2.75, 14.77, 36.07], [6.12, 14.77, 36.06], [4.44, 16.53, 34.17], [4.44, 12.96, 32.74], [2.78, 14.74, 30.83], [6.15, 14.73, 30.86], [4.5, 16.53, 29.06]], "largest_force_eV_per_A": 0.029}, "notes_on_the_results": {"warnings": ["The slab of TiP₂S₆ carries a field, by which its levels are put 0.22 eV lower at the interface than in its middle. The values are less sure for that.", "Alone, the slab of TiP₂S₆ has states deep in its gap, as a face that isn't fully reconstructed does. Its bare levels, the dipole and the work may therefore be far from a real surface's, and so may the line-up where the crystals hardly bond.", "The joined cell has rearranged, moving an atom of Ti in TiP₂S₆ by 1.6 Å, and another search could end elsewhere.", "Alone, the slab of TiP₂S₆ has rearranged, moving an atom of Ti by 1.5 Å, much as in the joined cell. Its bare levels are that slab's, and the work is measured against it.", "The calculated cell of InBi differs in shape from its measured one by over 5%, so the fit and the strains may not be the real crystal's."]}, "run_times": ["structure search with the learned potential PET-MAD and D3 (180 atoms): 517 s on 16 vCPUs (AMD EPYC).", "r²SCAN+rVV10 potentials and edges of a bulk crystal in our DFT code (18 atoms): 48 s on 16 vCPUs (Intel Xeon).", "HSE06 band edges of a bulk crystal in our DFT code (18 atoms): 22 s on 16 vCPUs (AMD EPYC).", "r²SCAN+rVV10 relaxation of a slab in our DFT code (180 atoms): 690 s on 60 vCPUs (Intel Xeon).", "r²SCAN+rVV10 single point of a slab in our DFT code (180 atoms): 236 s on 60 vCPUs (AMD EPYC).", "r²SCAN+rVV10 relaxation of a slab in our DFT code, 2 runs (72 to 108 atoms): 208 to 399 s each on 16 vCPUs (Intel Xeon).", "r²SCAN+rVV10 single point of a slab in our DFT code, 2 runs (72 to 108 atoms): 119 to 232 s each on 16 vCPUs (Intel Xeon)."]}